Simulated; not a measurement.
{"formula": "Rb3MgMn2F9", "space_group": "P-3m1", "property": "electric field gradients and quadrupole couplings", "method": {"name": "r²SCAN+U (U = 1.7 eV on Mn)", "program": "dft", "known_error": "In our tests on 74 crystals, none a known magnet or with a U, 83 quadrupole couplings lay typically 10% from the measured ones, but small ones can be far off, and in four salts with nearly degenerate d orbitals Fe's Mössbauer splittings were mostly 1.6 to 3 times too large."}, "notes": ["The gradients are for atoms at rest. Vzz is the tensor's principal value of largest size. A coupling is the size of eQVzz/h, for the isotope's tabulated quadrupole moment Q (Stone, IAEA, INDC(NDS)-0833, 2021). A site's number counts its element's sites in the structure's order.", "The gradients are those of the magnetic state, whose order, uneven filling of the orbitals or slight distortion can give a site a gradient or an asymmetry that the structure's symmetry forbids. Where it makes a site's atoms differ, the largest is given. An NQR line leaves out the hyperfine field of that order, which would split it.", "The remaining notes are on the crystal's structure and ground state.", "In our tests on five chlorides and bromides, the gap in r²SCAN with a U was up to 1.5 eV too narrow. We have tested no fluoride, whose gap may be several eV too narrow.", "r²SCAN+U can choose the wrong magnetic order, or give one to a crystal that really has none."], "structure": {"cell": {"a": 5.906, "c": 7.241}, "sites": [["Rb", "1a", 0, 0, 0], ["Rb", "2d", "1/3", "2/3", 0.332], ["Mg", "1b", 0, 0, 0.5], ["Mn", "2d", "1/3", "2/3", 0.825], ["F", "3e", 0.5, 0, 0], ["F", "6i", 0.1611, 0.8389, 0.6593]], "relaxed_in": "r²SCAN+U (U = 1.7 eV on Mn)", "starting_structure": "a calculated one from the Alexandria database"}, "values": {"sites": {"Rb1": {"Vzz_1e21_V_per_m2": -0.35, "asymmetry": 0.0, "isotope": "87Rb", "quadrupole_coupling_size_MHz": 1.14, "highest_NQR_line_MHz": 0.572}, "Rb2": {"Vzz_1e21_V_per_m2": 0.22, "asymmetry": 0.0, "isotope": "87Rb", "quadrupole_coupling_size_MHz": 0.701, "highest_NQR_line_MHz": 0.35}, "Mg": {"Vzz_1e21_V_per_m2": 0.072, "asymmetry": 0.0, "isotope": "25Mg", "quadrupole_coupling_size_MHz": 0.347, "highest_NQR_line_MHz": 0.104}, "Mn": {"Vzz_1e21_V_per_m2": -0.126, "asymmetry": 0.0, "Vzz_axis": "along c", "isotope": "55Mn", "quadrupole_coupling_size_MHz": 1.01, "highest_NQR_line_MHz": 0.302}, "F1": {"Vzz_1e21_V_per_m2": 6.57, "asymmetry": 0.01}, "F2": {"Vzz_1e21_V_per_m2": 5.76, "asymmetry": 0.0}}}, "ground_state": {"method": "r²SCAN+U", "program": "dft", "energy_above_hull_meV_per_atom": 0, "magnetic_order": "antiferromagnetic"}, "notes_on_the_results": {"notes": ["By Löwdin's projections, Mn's d orbitals hold 5.20 electrons, and dxy + dx²−y² − (dxz + dyz)/2 − dz² is 0.00, with z along the axis of Vzz. These counts move charge from anions to cations, so they compare only between sites with like neighbours, and to about 0.03 electron. A positive imbalance makes Vzz more positive, but uneven p orbitals, which aren't counted, often outweigh it."]}, "run_times": {"this_property": ["r²SCAN+U single point with electric field gradients (15 atoms, 240 k-points, spin-polarised): 22 s on 16 vCPUs (Intel Xeon).", "r²SCAN+U single point (15 atoms, 240 k-points, spin-polarised): 16 s on 16 vCPUs (AMD EPYC).", "Together these used 10 vCPU-minutes."]}}